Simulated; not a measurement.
{"formula": "K2VO2F3", "space_group": "Pnma", "property": "electric field gradients and quadrupole couplings", "method": {"name": "r²SCAN", "program": "dft", "known_error": "In our tests on 74 crystals, 83 quadrupole couplings of various elements lay typically 10% from the measured ones, and within 25% four times in five, though small ones can be far off."}, "notes": ["The gradients are for atoms at rest. Vzz is the tensor's principal value of largest size. A coupling is the size of eQVzz/h, for the isotope's tabulated quadrupole moment Q (Stone, IAEA, INDC(NDS)-0833, 2021). A site's number counts its element's sites in the structure's order.", "The remaining notes are on the crystal's structure and ground state.", "In a chromate or an alkali metal's vanadate, the gap in r²SCAN can be too wide, as four were by 15 to 23% in our tests."], "caution": "Some of these results are doubtful; see the notes after them.", "values": {"sites": {"K1": {"Vzz_1e21_V_per_m2": -1.42, "asymmetry": 0.17, "isotope": "39K", "quadrupole_coupling_size_MHz": 2.07, "highest_NQR_line_MHz": 1.04}, "K2": {"Vzz_1e21_V_per_m2": -1.13, "asymmetry": 0.1, "isotope": "39K", "quadrupole_coupling_size_MHz": 1.64, "highest_NQR_line_MHz": 0.822}, "V": {"Vzz_1e21_V_per_m2": -5.62, "asymmetry": 0.21, "Vzz_axis": "along b", "isotope": "51V", "quadrupole_coupling_size_MHz": 7.07, "highest_NQR_line_MHz": 1.51}, "O": {"Vzz_1e21_V_per_m2": 4.05, "asymmetry": 0.83, "isotope": "17O", "quadrupole_coupling_size_MHz": 2.51, "highest_NQR_line_MHz": 0.682}, "F1": {"Vzz_1e21_V_per_m2": 8.23, "asymmetry": 0.04}, "F2": {"Vzz_1e21_V_per_m2": 8.28, "asymmetry": 0.05}, "F3": {"Vzz_1e21_V_per_m2": 7.75, "asymmetry": 0.12}}}, "structure": {"cell": {"a": 7.301, "b": 5.643, "c": 11.335}, "sites": [["K", "4c", 0.0273, 0.25, 0.2147], ["K", "4c", 0.3128, 0.25, 0.9113], ["V", "4c", 0.2973, 0.25, 0.5713], ["O", "8d", 0.1758, 0.0226, 0.6137], ["F", "4a", 0, 0, 0], ["F", "4c", 0.2273, 0.25, 0.4105], ["F", "4c", 0.4677, 0.25, 0.6934]], "relaxed_in": "r²SCAN", "starting_structure": "a calculated one from the Materials Project"}, "ground_state": {"method": "r²SCAN", "program": "dft", "energy_above_hull_meV_per_atom": 0, "magnetic_order": "none"}, "notes_on_the_results": {"notes": ["By Löwdin's projections, V's d orbitals hold 3.19 electrons, and dxy + dx²−y² − (dxz + dyz)/2 − dz² is −0.28, with z along the axis of Vzz. These counts move charge from anions to cations, so they compare only between sites with like neighbours, and to about 0.03 electron. A positive imbalance makes Vzz more positive, but uneven p orbitals, which aren't counted, often outweigh it.", "Where the asymmetry is near 1, Vzz's sign and axis say little."]}, "run_times": {"this_property": ["r²SCAN single point with electric field gradients (32 atoms, 80 k-points): 12 s on 16 vCPUs (AMD EPYC).", "r²SCAN single point (32 atoms, 80 k-points): 19 s on 16 vCPUs (AMD EPYC).", "Together these used 8.3 vCPU-minutes."]}}